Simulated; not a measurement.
{"formula": "Ag2SnV3S6", "space_group": "P-62m", "property": "orbital make-up of the electronic states", "method": {"name": "r²SCAN, with Löwdin's projections of the states", "program": "our DFT code", "known_error": "In our tests on 61 crystals, our DFT code and VASP agreed within 0.05 eV on a centre and 1 point on a share nine times in ten, but another choice of orbitals often changes a share by 10 to 60% of itself, and typically moves a centre by 0.1 eV, or by 0.3 for an early metal's d and 0.7 for a metal's p."}, "notes": ["Our DFT code projects the states on free atoms' orbitals, made orthogonal by Löwdin's method, and our own script averages over energy, so counts and shares are approximate.", "A shell's centre is the mean energy of the middle 80% of its filled states, over all its element's atoms, and its marks are the means around their 10% and 90% points. Its count includes its share of the bonds, so a formally empty shell has one too.", "Energies are from the Fermi level, and states are counted down to −12 eV, or −17 for Sn 5s, Sn 5p, V 3d and S 3p. A shell may have gaps between its marks, so its centre is a mean and needn't be a level. Weight in a distant band can pull a mark far out, and the centre too.", "Densities of states are of both spins, and are converged to about 5%, except beside narrow peaks and in dips. Those at the Fermi level are averaged over about 0.1 eV, so beside a steep edge they take in its tail.", "The rest of the states lies in shells that aren't named, such as most elements' outer s, or in no orbital, as between the atoms. Most metals' empty p shells aren't projected on, so their neighbours' counts and shares take in part of that weight.", "These states are calculated without spin–orbit coupling, which would split Sn 5p.", "The remaining notes are on the crystal's structure and ground state.", "Without a U, r²SCAN can turn an insulating sulfide or selenide with moments into a metal, as r²SCAN did GaV₄S₈ in our tests, though most such metals had no gap in HSE06 either."], "caution": "The crystal's structure or ground state is in some doubt; see the notes after the results.", "structure": {"cell": {"a": 5.503, "c": 8.099}, "sites": [["Ag", "2c", "1/3", "2/3", 0], ["Sn", "1a", 0, 0, 0], ["V", "3g", 0.3393, 0, 0.5], ["S", "2e", 0, 0, 0.3285], ["S", "4h", "1/3", "2/3", 0.3177]], "relaxed_in": "r²SCAN", "starting_structure": "a calculated one, made by putting other elements into a structure from the Materials Project or the Crystallography Open Database and relaxing it with the learned potential PET-OMat"}, "values": {"filled_shells": {"Ag 4d": {"electrons_per_atom": 9.8, "centre_eV": -4.39, "lower_mark_eV": -5.4, "upper_mark_eV": -3.4}, "Sn 5s": {"electrons_per_atom": 1.7, "centre_eV": -6.47, "lower_mark_eV": -8.7, "upper_mark_eV": -1.7}, "Sn 5p": {"electrons_per_atom": 2.5, "centre_eV": -2.48, "lower_mark_eV": null, "upper_mark_eV": -0.2}, "V 3d": {"electrons_per_atom": 3.9, "centre_eV": -2.43, "lower_mark_eV": -7.0, "upper_mark_eV": -0.3}, "S 3p": {"electrons_per_atom": 4.5, "centre_eV": -4.02, "lower_mark_eV": -6.3, "upper_mark_eV": -1.9}}, "states_at_the_fermi_level_per_eV_per_atom": 0.57, "mean_states_per_eV_per_atom_in_ranges_from_the_fermi_level": {"−1.5 to 0 eV": 0.44, "−0.3 to 0 eV": 0.68, "0 to 0.3 eV": 0.46, "0 to 1.5 eV": 0.29}, "shares_at_the_fermi_level_percent": {"V 3d": 50, "Sn 5p": 23, "S 3p": 13, "Ag 4d": 5, "Sn 5s": 1, "the rest": 9}, "states_at_the_fermi_level_per_eV_per_atom_of_its_element": {"Ag 4d": 0.17, "Sn 5s": 0.038, "Sn 5p": 1.56, "V 3d": 1.15, "S 3p": 0.14}}, "ground_state": {"method": "r²SCAN", "program": "our DFT code", "energy_above_hull_meV_per_atom": 130, "magnetic_order": "antiferromagnetic"}, "notes_on_the_results": {"notes": ["Part of Sn 5p lies far down, among the s bands, which pull its lower mark down to −7.9 eV, so that isn't given as a value.", "Within 1.5 eV of the Fermi level the density of states, per eV and atom and averaged over about 0.1 eV, is highest (0.75) at the upper end of that range. Within 1.5 eV of the Fermi level it is lowest (0.052) at +1.05 eV.", "The remaining notes are on the crystal's structure and ground state.", "DFT often gives a metal weak moments that the real one lacks, so this one's may not be real.", "In its magnetic order, a distortion shifts atoms by up to 0.02 Å, which is averaged out in the structure that is given."]}, "run_times": {"this_property": ["Our DFT code, r²SCAN single point with density of states (24 atoms, 140 k-points, 672-point k-mesh for the density of states, spin-polarised): 6.7 min on 16 vCPUs (AMD EPYC)."]}}